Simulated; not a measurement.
{"subject": "Segregation of Mo in place of Al to the coincidence interface of NiAl(110) with N-terminated wurtzite AlN(000-1)", "series": ["Guests in place of Al at the coincidence interface of NiAl(110) with N-terminated wurtzite AlN(000-1), in which the guest changes", "Mo in place of Al at the interfaces of NiAl (CsCl type), in which the other material or the faces that meet changes"], "method": "Plane-wave PAW r²SCAN, at a cutoff of 510 eV, with no spin–orbit coupling, zero-point energy or entropy. The periodic cell has 196 sites and one guest for every 0.93 nm² of the interface, 8.1 Å from its images. Its size is fixed, and its second interface, whose atoms are held, is 14.2 Å away across the NiAl. The learned potential PET-MAD proposed forms at the interface from 71 starts. r²SCAN relaxed 8 of those forms, mostly the likeliest to be lowest. The perfect crystal, in a cell of 128 sites, was searched likewise. Throughout, the perfect crystal included, the guest replaces one Al atom. It may prefer another sort of site, which isn't compared here. A guest beside a vacancy wasn't tried, and a large one may lie lower there. Nor was it tried on the sites of the AlN or inside that, where it may lie lower. Relaxations ran to 0.015 eV/Å, looser than the program's default, on 4 k-points with a Gaussian smearing of 0.25 eV. Each energy is a single point on 26 k-points, at a smearing of 0.15 eV, with a search for lower electronic states, extrapolated to no smearing. In those the program solves a few k-points and interpolates to the rest, which isn't its default, and the search's trials take a coarser mesh. The other cells' meshes are about as dense. The other methods are such single points on r²SCAN's lowest structures, scaled to their own volume of NiAl: PBEsol (480 eV, lengths × 0.9993) and RPBE (480 eV, lengths × 1.0186). Neighbours are an element's atoms up to 1.25 times as far as its nearest. A Bader charge is left out where the program warned that the basins are ill-defined. A segregation energy is a form's energy less that of the guest's lowest form in the perfect crystal, so a negative one means that the interface binds it. Whether the guest would dissolve or precipitate isn't tested.", "known_errors": "In our tests on 6 cases at interfaces, twice the area moved the lowest segregation energy by 0.04 eV on average (8% of the mean size, and at most 0.11 eV), and the change in the work of separation by 0.07 eV on average (8% of the mean size, and at most 0.18 eV). Harder searches on other potentials found a form over 0.05 eV lower, in the bulk or at the interface, in none of 20 random cases, and on the faces in 4 of 20. None of those tests had a compound wire or SiO2. ", "lab_check": "Too few measurements could be compared to pass or fail our segregation energies at interfaces. Against the only one, a loosely measured enthalpy at Al's interface with Al₂O₃, r²SCAN bound the guest too weakly, by 57% of the measured size.", "clean_interface": {"method": "r²SCAN", "surface_cells_of_wire_and_partner": [8, 11], "angle_between_their_shortest_lattice_vectors_deg": 12.4, "wire_strain_percent": 0, "partner_principal_strains_percent": [3.7, -2.7], "wire_thickness_A": 14.2, "partner_thickness_A": 10.3, "wire_atoms_in_a_full_layer": 16, "wire_atoms_added_at_the_interface": -4, "wires_outer_layers": [{"atoms": 12, "spacing_from_the_partners_first_layer_A": 1.84}], "pairs_across_the_interface": {"Al-Al": {"shortest_A": 2.65, "within_2.9_A": {"pairs_per_nm2": 6.5, "mean_A": 2.77}}, "Al-N": {"shortest_A": 1.88, "within_2.3_A": {"pairs_per_nm2": 7.5, "mean_A": 1.94}}, "Ni-Al": {"shortest_A": 2.72, "within_2.94_A": {"pairs_per_nm2": 5.4, "mean_A": 2.83}}, "Ni-N": {"shortest_A": 1.98, "within_2.34_A": {"pairs_per_nm2": 5.4, "mean_A": 2.03}}}, "work_of_separation_J_m2": 3.96, "parted_face": "The faces keep the interface's own arrangement or number of atoms, so they aren't both perfect.", "work_of_adhesion_against_a_perfect_face_J_m2": 3.44, "work_of_parting_one_layer_within_the_wire_J_m2": 3.42, "found_by": "learned potentials' searches over translations and the number of the wire's formula units, with the lowest forms relaxed in r²SCAN. The orientation and termination were chosen, and the interface was kept sharp.", "antisites": "The clean interface already has Ni on a site of the crystal's Al (2.8 Å from the plane). Sites here are named by their atoms in the clean cell. So a guest or vacancy in such an atom's place is really on the other sublattice, and its binding includes that antisite's removal, while the other element in its place restores the crystal's order."}, "in_the_perfect_crystal": [{"form": "in place of Al", "r²SCAN": {"site_without_the_guest": {"neighbours": "8 Ni at a mean 2.48 Å and 6 Al at a mean 2.86 Å", "Voronoi_volume_A3": 11.7}, "guest_to_neighbours_A": {"Ni": [2.5, 2.5, 2.5, 2.5, 2.5, 2.5, 2.5, 2.5], "Al": [2.88, 2.88, 2.88, 2.88, 2.88, 2.88]}, "guest_Voronoi_volume_A3": 12.0, "largest_move_of_the_host_A": 0.02, "guest_Bader_charge_e": 0.46}}], "at_the_interface": [{"form": "in place of Al, 2.9 Å from the plane", "such_places_per_nm2": 1.08, "r²SCAN": {"site_without_the_guest": {"neighbours": "8 Ni at a mean 2.46 Å and 6 Al at a mean 2.90 Å", "Voronoi_volume_A3": 11.7}, "guest_to_neighbours_A": {"Ni": [2.36, 2.44, 2.46, 2.51, 2.51, 2.56, 2.58, 2.59], "Al": [2.8, 2.85, 2.87, 2.9, 2.98, 3.04]}, "guest_Voronoi_volume_A3": 12.1, "largest_move_of_the_host_A": 0.14, "segregation_energy_eV": -0.52}}, {"form": "in place of Al, 2.9 Å from the plane", "such_places_per_nm2": 1.08, "r²SCAN": {"site_without_the_guest": {"neighbours": "8 Ni at a mean 2.48 Å and 6 Al at a mean 2.89 Å", "Voronoi_volume_A3": 11.8}, "guest_to_neighbours_A": {"Ni": [2.34, 2.44, 2.46, 2.53, 2.55, 2.55, 2.59, 2.63], "Al": [2.85, 2.87, 2.87, 2.88, 2.91, 3.04]}, "guest_Voronoi_volume_A3": 12.2, "largest_move_of_the_host_A": 0.1, "guest_Bader_charge_e": 0.49, "segregation_energy_eV": -0.47}}, {"form": "in place of Al, 2.8 Å from the plane", "such_places_per_nm2": 1.08, "r²SCAN": {"site_without_the_guest": {"neighbours": "8 Ni at a mean 2.48 Å and 5 Al at a mean 2.88 Å", "Voronoi_volume_A3": 11.9}, "guest_to_neighbours_A": {"Ni": [2.39, 2.51, 2.53, 2.54, 2.55, 2.56, 2.57, 2.58, 2.83], "Al": [2.78, 2.84, 2.87, 2.95, 3.05]}, "guest_Voronoi_volume_A3": 12.3, "largest_move_of_the_host_A": 0.2, "guest_Bader_charge_e": 0.47, "segregation_energy_eV": -0.39}}, {"form": "in place of Al, 2.9 Å from the plane", "such_places_per_nm2": 1.08, "r²SCAN": {"site_without_the_guest": {"neighbours": "7 Ni at a mean 2.44 Å and 6 Al at a mean 2.94 Å", "Voronoi_volume_A3": 12.8}, "guest_to_neighbours_A": {"Ni": [2.3, 2.4, 2.48, 2.48, 2.57, 2.58, 2.61], "Al": [2.83, 2.89, 2.9, 2.93, 2.99, 3.18]}, "guest_Voronoi_volume_A3": 13.5, "largest_move_of_the_host_A": 0.12, "guest_Bader_charge_e": 0.48, "segregation_energy_eV": -0.38}}, {"form": "in place of Al, 2.9 Å from the plane", "such_places_per_nm2": 1.08, "r²SCAN": {"site_without_the_guest": {"neighbours": "7 Ni at a mean 2.48 Å and 6 Al at a mean 2.85 Å", "Voronoi_volume_A3": 12.7}, "guest_to_neighbours_A": {"Ni": [2.4, 2.47, 2.48, 2.55, 2.56, 2.56, 2.61], "Al": [2.67, 2.72, 2.78, 2.89, 2.9, 3.06]}, "guest_Voronoi_volume_A3": 12.9, "largest_move_of_the_host_A": 0.13, "guest_Bader_charge_e": 0.17, "segregation_energy_eV": -0.3}}, {"form": "in place of Al, 0.7 Å from the plane (the tightest site)", "such_places_per_nm2": 1.08, "r²SCAN": {"site_without_the_guest": {"neighbours": "2 N at a mean 2.22 Å, 6 Ni at a mean 2.49 Å and 5 Al at a mean 2.96 Å", "Voronoi_volume_A3": 11.7}, "guest_to_neighbours_A": {"N": [2.23, 2.29], "Ni": [2.35, 2.38, 2.5, 2.51, 2.54, 2.56], "Al": [2.68, 2.86, 2.87, 3.21, 3.21]}, "guest_Voronoi_volume_A3": 11.7, "largest_move_of_the_host_A": 0.12, "guest_Bader_charge_e": 0.85, "segregation_energy_eV": -0.19}}, {"form": "in place of Al, 1.0 Å from the plane (the roomiest site)", "such_places_per_nm2": 1.08, "r²SCAN": {"site_without_the_guest": {"neighbours": "1 N at a mean 1.94 Å and 4 Ni at a mean 2.50 Å", "Voronoi_volume_A3": 15.8}, "guest_to_neighbours_A": {"N": [2.08], "Ni": [2.31, 2.42, 2.46, 2.52, 2.68], "Al": [2.83, 2.91, 3.09, 3.15, 3.39]}, "guest_Voronoi_volume_A3": 14.9, "largest_move_of_the_host_A": 0.27, "guest_Bader_charge_e": 0.86, "segregation_energy_eV": 0.16}}], "lowest_form": {"segregation_energy_eV": {"r²SCAN": -0.52, "PBEsol": -0.43, "RPBE": -0.45}, "agreement": "The methods agree on the sign. In r²SCAN, PBEsol and RPBE the interface binds the guest. They span 0.09 eV, or 17% of the largest."}, "cohesion": {"method": "The cell is parted between its two materials by 13 Å of vacuum, with a dipole correction, and relaxed. The change in the work of separation is the guest's energy on the faces less that in its lowest form at the interface (Rice and Wang's measure), so a positive one strengthens it and a negative one embrittles it. This is ideal brittle parting, with no plasticity, and it matters only as far as the guest gathers there. r²SCAN relaxed 5 of the potential's forms on the faces. The two materials stay joined at the cell's second interface.", "lab_check": "This sort missed its lab check, of the sign of a guest's effect on adhesion. With the guest in the lowest form that counted on either face, r²SCAN (in some cases r²SCAN+rVV10) had the right sign in 12 of 13 cases where it lowers a measured adhesion, and in 6 of 11 where it raises one (3 of 11 before we found values on oxides' faces unsound, and stopped counting them). With the guest kept on the wire's face those were 9 of 13 and 9 of 11. Most of the measurements are loose, and a bare face can be far more reactive than a real one.", "doubts": ["Some of these results are doubtful; see the notes after them."], "with_the_guest_on_the_face_of_the_wire": {"form": "in place of Al, 1.9 Å beneath the outermost plane of the face of NiAl", "r²SCAN": {"site_without_the_guest": {"neighbours": "7 Ni at a mean 2.48 Å and 6 Al at a mean 2.87 Å", "Voronoi_volume_A3": 13.3}, "guest_to_neighbours_A": {"Ni": [2.36, 2.43, 2.45, 2.58, 2.58, 2.6, 2.62], "Al": [2.75, 2.82, 2.84, 2.95, 2.95, 2.96]}, "guest_Voronoi_volume_A3": 13.9, "largest_move_of_the_host_A": 0.08, "guest_Bader_charge_e": 0.42, "change_in_work_function_eV": -0.01, "segregation_energy_eV": -0.6}, "change_in_work_of_separation_eV_per_guest": {"r²SCAN": -0.08, "PBEsol": -0.1, "RPBE": -0.05}, "at_this_coverage": {"r²SCAN": {"J_m2": -0.01, "percent_of_the_clean_work": -0.3}}, "agreement": "In r²SCAN and PBEsol it lowers the work of this parting, which may not be the easiest. In RPBE the value is within 0.05 eV of zero. They span 0.05 eV, or 50% of the largest."}, "with_the_guest_on_the_face_of_the_other_material": "No form there counted, so there's no value, though that parting may be the easier one.", "notes_on_the_results": {"doubts": ["In r²SCAN, PBEsol and RPBE, on the faces, the cell without the guest is magnetic, and the guest can change its moments.", "The clean NiAl parts more easily within itself, so this isn't where the joint would break, and its own atoms may also gain by staying on the other face."]}}, "structure": {"about": "The lowest form at the interface, relaxed in r²SCAN, in Å, from the guest outwards. The interface is normal to z.", "cell": [[0.0, 8.099, 0.0], [-11.454, 0.0, 0.0], [0.233, -0.344, 24.457]], "atoms": "Mo 0.00 0.00 0.00; Ni 1.44 -0.19 1.86; Ni -1.39 -1.99 -0.29; Ni -1.55 0.44 1.86; Ni -1.39 2.08 -0.02; Ni -1.31 -0.05 -2.14; Ni 1.49 -2.08 -0.01; Ni 1.59 -0.04 -2.03; Ni 1.65 2.00 0.04; Al -0.36 -2.10 1.82; Al 0.18 1.97 -2.05; Al 0.17 2.13 1.90; Al -2.90 -0.04 -0.06; Al 0.18 -2.06 -2.14; Al 3.04 -0.09 -0.04; Al -2.71 1.98 -2.13; Al 0.11 4.03 -0.11; N 1.18 -0.33 3.84; Al -2.69 -2.09 -2.29; Al 0.19 -0.05 -4.11; Al 2.93 -2.16 2.00; Al 3.15 1.89 1.96; Al 3.06 1.97 -2.04; Al -2.77 2.56 1.86; Al 3.03 -2.07 -2.06; N -1.98 0.38 3.76; Al -0.23 0.80 4.33; N -0.88 -2.54 3.60; N 0.11 2.57 3.75; Ni -4.10 2.09 -0.04; Ni -4.09 -2.10 -0.38; Ni -4.14 -0.07 -2.18; Ni 1.69 4.01 1.73; Ni -1.23 3.98 -2.18; Ni -1.23 1.96 -4.11; Ni 1.63 4.01 -2.10; Al -2.71 -3.98 -0.24; Ni 1.63 1.96 -4.10; Ni 4.45 -0.43 1.83; Ni -1.22 -2.08 -4.22; Al 0.84 -2.08 4.32; Ni 1.63 -2.07 -4.15; Ni 4.48 -0.06 -2.03; Al -2.36 -1.39 4.13; Al -2.71 -0.05 -4.18; Ni 4.59 1.94 0.04; Ni 4.56 -2.12 -0.06; Al 3.15 3.99 -0.09; Al 3.05 -0.04 -4.09; Al 2.89 0.12 4.34; N 2.22 -3.24 3.64; N 3.23 1.88 3.84; Ni -5.43 -0.11 -0.04; Al -4.95 -1.83 1.75; Al 1.86 3.09 4.29; Al -3.34 1.54 4.32; N -2.98 3.27 3.60; N -4.15 -1.84 3.53; N 4.23 -1.08 3.76; Al 0.20 3.99 -4.15; Al -5.34 1.33 1.85; Al -1.25 3.80 4.21; Ni -4.18 3.98 -2.20; Ni -4.16 1.98 -4.11; Al -5.55 1.92 -2.05; Ni -1.25 -0.04 -6.15; N -0.23 0.81 6.22; Ni -4.16 -2.09 -4.22; Ni 1.62 -0.04 -6.13; Al -5.60 -2.05 -2.18; Al -2.68 3.99 -4.18; Ni 4.48 4.01 -2.14; Ni 4.46 1.99 -4.11; N -5.10 1.17 3.73; Ni 4.44 -2.08 -4.17; Al 0.19 1.99 -6.13; Ni 4.71 -4.01 1.84; Al 3.02 4.00 -4.14; Al 0.19 -2.07 -6.18; Al 3.99 -2.86 4.34; N 0.81 -2.14 6.20; N -2.33 -1.41 6.09; Al -5.48 4.02 -0.10; Al 1.15 -0.37 6.78; N 2.90 0.09 6.24; Al -5.47 -0.62 4.25; Al -5.58 -0.05 -4.16; Al -2.68 1.98 -6.13; Al 4.97 2.34 4.34; Al -1.98 0.34 6.74; Al -2.68 -2.07 -6.19; Al -4.41 -3.61 4.16; Al 3.04 1.98 -6.14; N 1.85 3.05 6.19; Al 3.03 -2.06 -6.17; N -3.36 1.55 6.19; Al 0.09 2.58 6.74; Al -0.95 -2.58 6.73; N -1.28 3.77 6.12; Ni -4.12 -0.04 -6.20; Ni -1.24 4.01 -6.21; Ni 1.60 4.01 -6.21; Ni 4.46 -0.05 -6.18; N 5.29 -4.04 3.73; Al 3.23 1.85 6.78; Al 2.19 -3.31 6.80; N 3.94 -2.87 6.21; Al -5.58 4.00 -4.18; Al -4.05 -1.86 6.72; Al 4.28 -1.10 6.77; Al -3.02 3.32 6.74; Al 0.17 -0.03 -8.19; N -5.43 -0.66 6.16; N 4.99 2.29 6.23; N -4.39 -3.61 6.10; Ni -4.11 4.01 -6.17; Ni -1.25 1.98 -8.12; Al -5.56 1.98 -6.15; Ni -1.24 -2.04 -8.19; Al -5.09 1.10 6.77; Ni 1.58 2.00 -8.16; Ni 1.59 -2.03 -8.17; Al -5.56 -2.06 -6.19; Ni 4.45 4.01 -6.19; Al -2.70 -0.04 -8.23; Al 3.04 -0.03 -8.20; N 1.13 -0.35 8.67; N -1.99 0.37 8.64; N 0.08 2.60 8.64; N -0.95 -2.56 8.63; Al 0.17 4.03 -8.28; Al -0.25 0.83 9.24; Ni -4.08 1.99 -8.13; Ni -4.10 -2.08 -8.19; N 3.22 1.87 8.68; Ni 4.48 2.00 -8.16; Al 5.33 -4.05 6.77; Al 0.79 -2.10 9.25; Ni 4.46 -2.06 -8.17; Al -2.65 4.02 -8.24; N 2.18 -3.28 8.69; Al -2.33 -1.38 9.22; Al 3.01 4.02 -8.23; Al 2.88 0.09 9.23; N -4.06 -1.84 8.62; N 4.26 -1.09 8.66; N -3.04 3.33 8.63; Al 1.83 3.05 9.21; Al -5.54 -0.04 -8.23; Al -3.35 1.57 9.24; Al -1.30 3.78 9.20; N -5.10 1.11 8.67; Ni 1.56 -0.01 -10.19; Ni -1.29 -0.02 -10.24; Al 0.17 1.99 -10.15; Al 0.21 -2.03 -10.23; Al 3.93 -2.84 9.28; Al -5.53 4.01 -8.19; Al -2.68 2.00 -10.17; Al -5.44 -0.65 9.21; Al 4.98 2.31 9.23; Al 3.05 2.00 -10.11; Al -2.68 -2.06 -10.20; Al 3.05 -2.04 -10.19; Al -4.40 -3.58 9.26; N 5.31 -4.02 8.67; Ni -4.12 -0.07 -10.38; Ni 4.46 -0.03 -10.26; N -0.24 0.82 11.16; Ni 1.62 4.05 -10.35; Ni -1.22 4.04 -10.46; N 0.79 -2.14 11.16; N -2.32 -1.42 11.11; N 2.87 0.07 11.13; N 1.83 3.02 11.10; Ni -4.06 4.00 -10.21; Al -5.53 2.00 -10.12; N -3.34 1.54 11.15; N -1.31 3.75 11.09; Al -5.56 -2.07 -10.17; Ni 4.51 4.03 -10.17; Al 1.13 -0.37 11.83; Al -1.97 0.30 11.80; Al 0.08 2.60 11.70; Al -0.96 -2.62 11.70; N 3.93 -2.87 11.19; Al 3.22 1.84 11.63; N -5.45 -0.69 11.09; N 4.99 2.27 11.14; Al 2.17 -3.35 11.76; N -4.40 -3.60 11.16; Al -4.07 -1.82 11.73; Al 4.26 -1.08 11.78; Al -3.02 3.30 11.80; Al -5.08 1.03 11.70; Al 5.32 -4.09 11.83"}, "run_times": ["relaxations with the learned potential PET-MAD, which propose the guest's sites, 3 runs (128 to 196 atoms): 44 to 266 s each on 16 vCPUs (AMD EPYC, Intel Xeon).", "r²SCAN relaxation, 12 runs (128 to 196 atoms): 128 to 715 s each on 8 vCPUs (AMD EPYC, Intel Xeon).", "r²SCAN single point, with a search for lower electronic states, in the DFT code (128 atoms): 36 s on one H200.", "r²SCAN single point, with a search for lower electronic states, in the DFT code, 8 runs (128 to 196 atoms): 506 to 1,694 s each on 16 vCPUs (AMD EPYC, Intel Xeon).", "PBEsol stresses of the perfect crystal, for its lattice, in the DFT code (2 atoms): 5 s on 16 vCPUs (AMD EPYC).", "PBEsol single point, with a search for lower electronic states, in the DFT code (128 atoms): 245 s on 16 vCPUs (AMD EPYC 9755).", "PBEsol single point, with a search for lower electronic states, in the DFT code (128 atoms): 19 s on one H200.", "RPBE stresses of the perfect crystal, for its lattice, in the DFT code (2 atoms): 7 s on 16 vCPUs (AMD EPYC).", "RPBE single point, with a search for lower electronic states, in the DFT code (128 atoms): 283 s on 16 vCPUs (AMD EPYC 9755).", "RPBE single point, with a search for lower electronic states, in the DFT code, 6 runs (128 to 196 atoms): 23 to 103 s each on one H100.", "r²SCAN single point, with a search for lower electronic states, in the DFT code, 5 runs (196 atoms): 52 to 204 s each on one H100.", "PBEsol single point, with a search for lower electronic states, in the DFT code, 5 runs (196 atoms): 24 to 95 s each on one H100.", "r²SCAN relaxation, 5 runs (196 atoms): 30 to 39 s each on one H100.", "r²SCAN relaxation, 2 runs (196 atoms): 736 to 840 s each on 16 vCPUs (AMD EPYC, Intel Xeon)."]}